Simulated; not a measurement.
{"formula": "PbTeO3", "space_group": "P4_1", "property": "point defect", "of": {"defect": "interstitial O"}, "method": {"name": "HSE06 supercell at one k-point, with the atoms held where r²SCAN left them after a search in PBEsol, and corrected for its size", "program": "VASP 6.6.1, with our DFT code for the band gap and the permittivities, and pydefect 0.10.1 for the correction"}, "notes": ["Charges from +2 to −2 were calculated, in a supercell of 80 atoms whose images lie 10.7 Å apart. There, at one mean-value k-point, away from Γ, VASP relaxed 18 defect structures with PBEsol, and then, with r²SCAN, the best at each charge that the defect held. A relaxation stops, often at its first step in the second functional, once it is predicted to gain under 4 meV more in the first or 8 meV in the second, and that gain is counted. One that runs out of steps may have up to 50 meV left. The size correction (after Kumagai and Oba) uses a static permittivity of 22 to 28 by axis.", "Only its likeliest places were calculated, so a lower one may have been missed. Only the nearest neighbours are listed, so longer bonds may be left out.", "In such a compound of Pb, HSE06's gap may be too wide as well as too narrow, and the levels' depths err with it.", "The remaining notes are on the crystal's structure and ground state.", "The gap in r²SCAN is typically 20 to 30% too narrow, by our tests.", "With spin–orbit coupling a gap in r²SCAN is usually too narrow, so it needn't be nearer the real one than the gap without."], "caution": "Some of these results are doubtful; see the notes after them.", "values": {"host_band_gap_eV": 3.82, "stable_charges": [2, 0, -2], "transition_levels": [{"charges": "+2/0", "above_valence_band_eV": 0.66, "below_conduction_band_eV": 3.17}, {"charges": "0/-2", "above_valence_band_eV": 2.35, "below_conduction_band_eV": 1.47}]}, "structure": {"cell": {"a": 5.363, "c": 11.998}, "sites": [["Pb", "4a", 0.2442, 0.2441, 0], ["Te", "4a", 0.2497, 0.2562, 0.4913], ["O", "4a", 0.018, 0.6143, 0.3387], ["O", "4a", 0.0634, 0.8801, 0.9521], ["O", "4a", 0.1215, 0.4773, 0.5976]], "relaxed_in": "r²SCAN", "starting_structure": "a calculated one from the Materials Project"}, "ground_state": {"method": "r²SCAN", "program": "our DFT code", "energy_above_hull_meV_per_atom": 0, "magnetic_order": "none"}, "notes_on_the_results": {"notes": ["VASP then ran HSE06 on five of the defect's structures and on the perfect cell, with the atoms held. Those are the states that were stable in r²SCAN or might become so, and the hybrid hasn't tested any other charge. The valence-band top is the perfect cell's highest level, moved by r²SCAN's step from its k-point to the true top, and the gap of 3.8 eV is HSE06's by our DFT code. These values leave out spin–orbit coupling, which narrows the ground state's gap by 0.19 eV.", "As the Fermi level rises through the gap, the defect's charge goes from +2 to 0, then −2. (+2/0) lies 0.66 eV above the valence-band top and 3.17 eV below the conduction-band bottom. It takes more than one electron at once (negative U), and there the charge +1 lies 0.25 eV higher. (0/−2) lies 2.35 eV above the valence-band top and 1.47 eV below the conduction-band bottom. It takes more than one electron at once (negative U), and there the charge −1 lies 0.32 eV higher.", "Counting from the valence-band top, the study from r²SCAN's energies, in the same gap, has (+2/0) at 0.65 eV; (0/−2) at 2.32 eV.", "At a charge of −2, it has 1 Te at 1.99 Å and 1 Pb at 2.50 Å. At a charge of 0, it has 1 Te at 1.83 Å. At a charge of +2, it has 1 Te at 1.92 Å and 1 Pb at 2.24 Å, and 3 O atoms have moved 0.5 to 0.7 Å off their sites.", "Not every starting structure settled in the search for a distortion that traps a hole at a charge of −2, so a lower state at a charge of −1 may have been missed."], "on_the_method": {"known_error": "This sort of defect wasn't checked systematically, but donors' levels deeper than 0.1 eV were 0.3 eV from measured ones on average, and anion vacancies' 0.5 eV."}}, "run_times": {"this_property": ["Our DFT code, r²SCAN single point (20 atoms, 36 k-points): 16 s on 4 vCPUs (Intel Xeon 6975P-C).", "Our DFT code, HSE06 single point with band energies (20 atoms, 16 k-points, bands at 3 k-points): 86 s on 16 vCPUs (Intel Xeon).", "Our DFT code, r²SCAN single point with band energies (20 atoms, 64 k-points, bands at 4 k-points): 12 s on 4 vCPUs (AMD EPYC 9R45).", "Our DFT code, r²SCAN DFPT Γ-point phonons, permittivity and Born charges with their ground state (20 atoms, 36 k-points, further k-points of its own for the field's response): 4.5 min on 4 vCPUs (Intel Xeon Platinum 8375C).", "pydefect, finite-size charge corrections, 28 runs: 2 to 6 s each on 4 vCPUs (AMD EPYC), summing to 91 s.", "Its runs, timed or not, include those on the perfect crystal, and the semilocal search for the defect's structures."]}}